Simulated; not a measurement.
{"material": "Gd on InAlP₂(001)", "family": "semiconductors under one contact", "design": {"semiconductor": "InAlP2", "face": "(001)", "contact": "Gd"}, "name": "Gd on InAlP₂(001)", "semiconductor": "InAlP2", "semiconductor_face": "(001)", "contact": "Gd", "contact_structure": "hcp", "contact_space_group": "P6_3/mmc", "spin": "none, so any magnetic order is left out", "terminating_element": null, "segregated_element": null, "method": "Periodic cells of alternating semiconductor and contact, each with two interfaces and its own orientation of the contact, which takes the strain. The learned potential PET-MAD chose each cell's endings and arrangement. Our DFT code then relaxed all but the semiconductor's middle in r²SCAN (PAW, 480 eV). A barrier joins r²SCAN's Fermi level to the bulk's HSE06 band edges through the electrostatic potential in that middle, with spin–orbit coupling in the valence edge. It and the interface energy are means of the cell's two interfaces. The interface energy is against the bulk semiconductor and the strained contact, whose strain energy is the learned potential's, at the chemical potentials given, which are in the middle of any range that is left free, and against the pure element for any added atoms. That with no reservoir has each cell at the potentials that favour it least, of those that the two crystals allow with the difference between the two mixed elements held as given. A relaxation has settled once its forces are under 0.12 eV/Å and the next step promises under 0.03 eV, or once they are under 0.35 eV/Å and two steps have gained under 0.03 eV.", "check_against_measurements": {"summary": "The calculated electron barriers were compared with 84 published values, for cleanly laid metals and a few silicides on 16 semiconductors, and their difference between two semiconductors under one contact was 0.42 eV off (root mean square), or 0.38 eV without two partly finished cases. Diamond, SiC, GaN and ZnO were then set aside, as their barriers had been 0.6 to 1.2 eV off in separate checks of changing the contact, and on the other eleven it was 0.30 eV off, against 0.58 eV for predicting none, with barriers that were 0.16 eV too low on average, and nearly 0.4 eV on ZnS, ZnTe and CdTe. The difference between two contacts on one III–V crystal was worse than predicting none, and so was that between two nitrides or other such compounds on Si or Ge. On Ge, counting a later comparison, six of the seven contacts that were calculated under 0.35 eV measure 0.49 to 0.60. The ordered alloys, InAs, GaSb, AlSb, AlP, BP, BAs, BeTe, CdSe, the polar faces of CdS, compound contacts on any of these but Si and Ge, hole barriers, interface energies and the effect of changing the face are unchecked.", "properties": {"electron barrier": {"bar": "missed, with an error in a change of 0.42 eV, against a bar of 0.40 and 1.50 for predicting no change, once two partly finished cases are counted", "least_change_taken_as_resolved": "0.45 eV"}}, "failed": {"a barrier's change between two contacts on one III–V crystal": "an error in a change of 0.22 eV, against a bar of 0.40 and 0.17 for predicting no change", "a barrier's change between two nitrides or other such compounds on Si or Ge": "an error in a change of 0.36 eV, against a bar of 0.40 and 0.26 for predicting no change"}}, "known_limit": "Where our DFT code holds a lanthanide's 4f shell in the core, it uses pslibrary's PAW files with an added f projector. That projector was set by agreement with VASP, so a repeat in VASP isn't wholly independent.", "notes": ["the 4f electrons of Gd are held in the core, as for a trivalent atom", "every interface is clean and at 0 K; the search lets the outer 3 to 4 Å of each crystal mix, which for a reactive metal can take up most or all of the contact, as that may be only 11 Å thick", "the search is short and can miss the lowest arrangement, and the barriers have no image lowering or band bending", "the k-mesh is shifted to leave out the zone's centre, so states at a band's very edge aren't sampled; a negative barrier means that the Fermi level lies in the band, and its size is rough", "VASP supplied the band edges' small steps from the k-mesh to the true extrema, and the spin–orbit shift", "the learned potential was given Y in place of Gd", "the two mixed elements' chemical potentials differ as the energies of formation of InP and AlP do, or as nearly as the contact allows", "InAlP₂ is an ordered crystal, which stands for the alloy with equal parts"], "caution": "Some of these results are doubtful; see the notes after them.", "electron_barrier_eV": 0.93, "hole_barrier_eV": 1.3, "hse06_band_gap_eV": 2.23, "interface_energy_J_per_m2": -2.85, "interface_energy_with_no_reservoir_J_per_m2": -2.59, "values_are": "means over the cells", "cells_without_a_result": 0, "barrier_standard_error_eV": 0.27, "barrier_standard_error_is": "from these cells' scatter", "chemical_potentials_against_the_elements_eV": {"In": -0.36, "Al": -1.1, "P": -0.36, "Gd": 0.0}, "cells": [{"contact_face": "(10-10)", "contact_strains_percent": [-2.2, -5.2], "area_angstrom2": 96.6, "formula": "Al22Gd40In24P54", "electron_barrier_eV": 0.66, "hole_barrier_eV": 1.57, "interface_energy_J_per_m2": -3.08, "rough_electron_barriers_at_the_semiconductors_upper_and_lower_faces_from_the_field_in_its_middle_eV": [1.15, 0.17], "depth_of_the_deepest_atom_whose_bonding_differs_from_the_bulks_angstrom": 4.6, "k_mesh": [4, 4, 1], "largest_force_eV_per_angstrom": 0.124, "relaxation_settled": true, "thickest_mixed_layer_angstrom": 7.2, "contact_atoms": 40, "contact_atoms_over_3.6_angstrom_from_the_semiconductors": 2, "structure_from_the_learned_potential": {"lattice_angstrom": [[4.012, 8.024, 0.0], [-8.024, 8.024, 0.0], [-2.73, -2.827, 35.59]], "species": ["P", "In", "Gd", "Gd", "P", "Gd", "In", "In", "Gd", "Gd", "Gd", "P", "P", "P", "Gd", "P", "Gd", "Gd", "In", "In", "In", "Gd", "Gd", "Gd", "Gd", "P", "P", "P", "Gd", "Gd", "P", "P", "P", "Al", "Al", "Al", "Al", "Al", "Al", "P", "P", "P", "P", "P", "P", "In", "In", "In", "In", "In", "In", "P", "P", "P", "P", "P", "P", "Al", "Al", "Al", "Al", "Al", "Al", "P", "P", "P", "P", "P", "P", "In", "In", "In", "In", "In", "In", "P", "P", "P", "P", "P", "P", "Al", "Al", "Al", "Al", "Al", "Al", "P", "P", "P", "P", "P", "P", "In", "In", "In", "In", "In", "In", "P", "P", "P", "P", "P", "Al", "Al", "Al", "Al", "Gd", "Gd", "Gd", "Gd", "Gd", "P", "P", "P", "P", "P", "P", "P", "Gd", "Gd", "Gd", "Gd", "Gd", "Gd", "Gd", "Gd", "Gd", "Gd", "Gd", "Gd", "Gd", "Gd", "Gd", "Gd", "Gd", "Gd", "Gd", "Gd"], "cartesian_positions_angstrom": [[-3.571, 4.564, -16.147], [3.953, 8.045, -15.982], [-2.229, 11.332, -15.157], [-5.724, 9.977, -14.874], [-0.543, 2.433, -14.935], [-0.789, 5.254, -15.039], [0.152, 8.29, -14.553], [-5.573, 13.237, -14.368], [-3.128, 8.026, -13.495], [0.807, 11.341, -13.581], [-2.533, 14.638, -13.3], [-5.621, 9.074, -12.323], [-1.711, 11.912, -12.437], [-1.581, 5.105, -12.293], [-0.003, 2.585, -12.144], [1.524, 9.163, -12.083], [-4.374, 11.43, -11.835], [0.762, 6.483, -11.818], [-1.069, 9.467, -11.61], [-4.066, 5.973, -11.48], [-4.23, 14.42, -10.82], [-5.95, 8.437, -9.596], [-1.908, 12.409, -9.543], [2.159, 8.673, -9.38], [-1.83, 4.594, -9.489], [-4.07, 10.646, -8.964], [0.131, 2.632, -9.362], [0.003, 6.752, -8.959], [1.913, 4.698, -8.865], [-2.249, 8.499, -8.866], [-3.98, 6.206, -8.576], [0.064, 10.43, -8.445], [-3.836, 14.356, -8.194], [0.133, 8.292, -7.068], [-3.906, 12.103, -6.983], [0.112, 12.307, -6.829], [-7.937, 8.204, -6.692], [0.023, 2.796, -6.952], [-3.903, 7.02, -6.366], [-1.969, 12.04, -5.685], [-5.869, 8.046, -5.629], [1.98, 3.998, -5.888], [1.984, 8.008, -5.658], [-1.783, 3.997, -5.8], [-1.881, 8.123, -5.828], [-2.006, 10.03, -4.14], [-6.018, 6.018, -4.14], [-6.018, 10.03, -4.14], [2.006, 6.018, -4.14], [2.006, 10.03, -4.14], [-2.006, 6.018, -4.14], [0.0, 10.03, -2.588], [-4.012, 6.018, -2.588], [-4.012, 10.03, -2.588], [-4.012, 14.041, -2.588], [0.0, 2.006, -2.588], [0.0, 6.018, -2.588], [0.0, 12.035, -1.294], [-4.012, 8.024, -1.294], [-4.012, 12.035, -1.294], [0.0, 0.0, -1.294], [0.0, 4.012, -1.294], [0.0, 8.024, -1.294], [-2.006, 12.035, 0.0], [-6.018, 8.024, 0.0], [2.006, 4.012, 0.0], [2.006, 8.024, 0.0], [-2.006, 4.012, 0.0], [-2.006, 8.024, 0.0], [-2.006, 10.03, 1.552], [-6.018, 6.018, 1.552], [-6.018, 10.03, 1.552], [2.006, 6.018, 1.552], [2.006, 10.03, 1.552], [-2.006, 6.018, 1.552], [0.0, 10.03, 3.104], [-4.012, 6.018, 3.104], [-4.012, 10.03, 3.104], [-4.012, 14.041, 3.104], [0.0, 2.006, 3.104], [0.0, 6.018, 3.104], [0.0, 12.035, 4.398], [-4.012, 8.024, 4.398], [-4.012, 12.035, 4.398], [0.0, 0.0, 4.398], [0.0, 4.012, 4.398], [0.0, 8.024, 4.398], [-2.011, 12.078, 5.687], [-6.044, 7.907, 5.724], [1.999, 4.107, 5.679], [2.035, 7.926, 5.735], [-2.001, 4.045, 5.676], [-2.0, 8.01, 5.686], [-6.078, 10.037, 7.039], [-1.953, 10.046, 7.16], [-2.016, 1.999, 7.13], [-1.836, 6.025, 7.26], [-2.495, 13.936, 7.421], [2.316, 5.967, 7.472], [-4.115, 5.958, 8.604], [-4.083, 10.15, 8.69], [0.076, 9.937, 8.817], [-0.003, 2.212, 8.745], [0.099, 6.322, 8.884], [-3.54, 8.011, 9.516], [-3.714, 3.988, 9.879], [0.154, 4.253, 9.944], [-4.183, 13.106, 9.855], [-2.127, 10.406, 10.669], [-6.147, 9.56, 10.688], [2.213, 9.342, 10.853], [-1.365, 6.903, 11.238], [-5.56, 5.892, 11.125], [-3.824, 15.295, 10.935], [-1.855, 4.127, 11.314], [2.074, 4.256, 11.426], [-3.942, 8.162, 11.885], [-0.07, 9.009, 12.429], [-2.724, 11.956, 12.915], [0.359, 1.566, 13.03], [0.186, 11.593, 13.262], [3.137, 6.278, 13.239], [-0.09, 4.42, 13.422], [-5.755, 7.711, 14.065], [-2.422, 9.29, 13.974], [-5.286, 10.938, 14.068], [0.249, 7.807, 14.989], [-2.872, 6.061, 15.58], [-2.476, 12.64, 15.54], [-0.724, 1.701, 15.44], [1.854, 5.252, 16.476], [-0.556, 10.494, 17.091], [-3.098, 15.216, 17.355], [-1.505, 4.027, 17.98], [-4.028, 9.082, 17.016], [-3.725, 12.074, 18.982], [1.98, 8.475, 18.17], [-4.465, 5.619, 18.617], [1.128, 2.304, 18.403], [-1.22, 7.35, 18.616]]}, "structure_relaxed_in_r2scan": {"lattice_angstrom": [[4.012, 8.024, 0.0], [-8.024, 8.024, 0.0], [-2.611, -2.927, 35.514]], "species": ["P", "In", "Gd", "Gd", "P", "Gd", "In", "In", "Gd", "Gd", "Gd", "P", "P", "P", "Gd", "P", "Gd", "Gd", "In", "In", "In", "Gd", "Gd", "Gd", "Gd", "P", "P", "P", "Gd", "Gd", "P", "P", "P", "Al", "Al", "Al", "Al", "Al", "Al", "P", "P", "P", "P", "P", "P", "In", "In", "In", "In", "In", "In", "P", "P", "P", "P", "P", "P", "Al", "Al", "Al", "Al", "Al", "Al", "P", "P", "P", "P", "P", "P", "In", "In", "In", "In", "In", "In", "P", "P", "P", "P", "P", "P", "Al", "Al", "Al", "Al", "Al", "Al", "P", "P", "P", "P", "P", "P", "In", "In", "In", "In", "In", "In", "P", "P", "P", "P", "P", "Al", "Al", "Al", "Al", "Gd", "Gd", "Gd", "Gd", "Gd", "P", "P", "P", "P", "P", "P", "P", "Gd", "Gd", "Gd", "Gd", "Gd", "Gd", "Gd", "Gd", "Gd", "Gd", "Gd", "Gd", "Gd", "Gd", "Gd", "Gd", "Gd", "Gd", "Gd", "Gd"], "cartesian_positions_angstrom": [[-3.518, 4.637, -16.048], [3.942, 7.97, -15.719], [-2.355, 11.535, -15.293], [-5.816, 10.101, -14.813], [-0.559, 2.476, -14.878], [-0.875, 5.232, -14.805], [0.38, 8.249, -14.418], [-5.506, 13.372, -14.535], [-2.947, 8.681, -13.175], [0.552, 11.532, -13.332], [-2.357, 14.526, -13.148], [-5.642, 9.098, -12.276], [-2.062, 11.493, -12.462], [-1.52, 4.94, -12.031], [-0.072, 2.513, -12.037], [1.548, 9.186, -12.014], [-4.7, 11.601, -11.818], [0.593, 6.575, -11.62], [-0.75, 9.561, -11.051], [-3.743, 6.301, -11.35], [-4.286, 14.48, -10.813], [-5.903, 8.433, -9.576], [-1.949, 12.42, -9.67], [2.232, 8.612, -9.181], [-1.844, 4.456, -9.22], [-4.082, 10.677, -8.934], [0.174, 2.582, -9.271], [-0.064, 6.702, -8.817], [1.89, 4.708, -8.806], [-2.358, 8.426, -8.803], [-4.024, 6.181, -8.64], [0.042, 10.388, -8.402], [-3.821, 14.392, -8.188], [0.065, 8.262, -7.017], [-3.929, 12.102, -6.975], [0.019, 12.347, -6.812], [-7.917, 8.19, -6.652], [0.044, 2.78, -6.909], [-3.936, 6.962, -6.394], [-2.021, 12.028, -5.667], [-5.859, 8.039, -5.61], [1.978, 4.003, -5.842], [1.97, 8.024, -5.669], [-1.831, 3.995, -5.85], [-1.936, 8.09, -5.779], [-2.006, 10.03, -4.14], [-6.018, 6.018, -4.14], [-6.018, 10.03, -4.14], [2.006, 6.018, -4.14], [2.006, 10.03, -4.14], [-2.006, 6.018, -4.14], [0.0, 10.03, -2.588], [-4.012, 6.018, -2.588], [-4.012, 10.03, -2.588], [-4.012, 14.041, -2.588], [0.0, 2.006, -2.588], [0.0, 6.018, -2.588], [0.0, 12.035, -1.294], [-4.012, 8.024, -1.294], [-4.012, 12.035, -1.294], [0.0, 0.0, -1.294], [0.0, 4.012, -1.294], [0.0, 8.024, -1.294], [-2.006, 12.035, 0.0], [-6.018, 8.024, 0.0], [2.006, 4.012, 0.0], [2.006, 8.024, 0.0], [-2.006, 4.012, 0.0], [-2.006, 8.024, 0.0], [-2.006, 10.03, 1.552], [-6.018, 6.018, 1.552], [-6.018, 10.03, 1.552], [2.006, 6.018, 1.552], [2.006, 10.03, 1.552], [-2.006, 6.018, 1.552], [0.0, 10.03, 3.104], [-4.012, 6.018, 3.104], [-4.012, 10.03, 3.104], [-4.012, 14.041, 3.104], [0.0, 2.006, 3.104], [0.0, 6.018, 3.104], [0.0, 12.035, 4.398], [-4.012, 8.024, 4.398], [-4.012, 12.035, 4.398], [0.0, 0.0, 4.398], [0.0, 4.012, 4.398], [0.0, 8.024, 4.398], [-2.008, 12.131, 5.674], [-6.039, 7.895, 5.732], [1.988, 4.101, 5.658], [2.026, 7.924, 5.74], [-1.999, 4.073, 5.655], [-1.998, 8.04, 5.687], [-6.138, 10.032, 7.034], [-2.004, 10.106, 7.143], [-2.063, 2.023, 7.099], [-1.768, 6.052, 7.249], [-2.433, 13.943, 7.524], [2.289, 5.956, 7.486], [-3.933, 6.024, 8.648], [-4.144, 10.267, 8.675], [0.022, 10.056, 8.769], [-0.071, 2.277, 8.691], [0.099, 6.371, 8.928], [-3.591, 8.126, 9.545], [-3.667, 4.04, 9.928], [0.144, 4.272, 9.943], [-4.301, 12.983, 9.686], [-2.166, 10.496, 10.648], [-6.291, 9.486, 10.655], [2.065, 9.215, 10.731], [-1.519, 6.862, 11.238], [-5.678, 5.947, 10.896], [-4.066, 15.212, 10.613], [-1.81, 4.004, 11.345], [2.027, 4.158, 11.438], [-4.108, 8.167, 11.898], [-0.179, 9.025, 12.388], [-2.669, 12.166, 12.961], [0.278, 1.34, 13.034], [0.159, 11.64, 13.262], [3.208, 6.256, 13.094], [-0.122, 4.352, 13.557], [-5.699, 7.536, 14.186], [-2.462, 9.258, 14.013], [-5.396, 10.856, 14.063], [0.187, 7.777, 14.894], [-2.986, 6.082, 15.797], [-2.623, 12.489, 15.678], [-0.796, 1.407, 15.43], [2.076, 5.532, 16.47], [-0.412, 10.416, 17.024], [-2.751, 15.204, 17.499], [-1.315, 4.041, 17.832], [-3.842, 9.226, 17.011], [-3.575, 12.066, 19.205], [2.177, 8.568, 18.241], [-4.264, 5.391, 18.81], [1.341, 2.438, 17.998], [-1.126, 7.294, 18.661]]}}, {"contact_face": "(10-10)", "contact_strains_percent": [3.1, -0.1], "area_angstrom2": 64.4, "formula": "Al15Gd27In16P37", "electron_barrier_eV": 1.2, "hole_barrier_eV": 1.04, "interface_energy_J_per_m2": -2.62, "k_mesh": [6, 2, 1], "largest_force_eV_per_angstrom": 0.096, "relaxation_settled": true, "thickest_mixed_layer_angstrom": 6.1, "contact_atoms": 27, "contact_atoms_over_3.6_angstrom_from_the_semiconductors": 4, "structure_from_the_learned_potential": {"lattice_angstrom": [[4.012, 4.012, 0.0], [-8.024, 8.024, 0.0], [0.573, 1.668, 36.907]], "species": ["Gd", "P", "Gd", "Gd", "Gd", "P", "P", "P", "Gd", "Gd", "Gd", "In", "Gd", "Gd", "In", "In", "In", "P", "P", "P", "P", "Al", "Al", "Al", "Al", "P", "P", "P", "P", "In", "In", "In", "In", "P", "P", "P", "P", "Al", "Al", "Al", "Al", "P", "P", "P", "P", "In", "In", "In", "In", "P", "P", "P", "P", "Al", "Al", "Al", "Al", "P", "P", "P", "P", "In", "In", "In", "In", "P", "P", "P", "P", "Al", "Al", "Gd", "Gd", "Gd", "Al", "P", "P", "P", "P", "P", "Gd", "Gd", "Gd", "Gd", "Gd", "Gd", "Gd", "Gd", "Gd", "Gd", "Gd", "Gd", "Gd", "Gd", "Gd"], "cartesian_positions_angstrom": [[0.591, 4.586, -16.606], [3.176, 3.217, -16.375], [-1.396, 7.266, -15.282], [-3.616, 9.785, -14.364], [2.337, 4.742, -14.028], [0.164, 2.81, -14.394], [-3.274, 7.292, -13.007], [0.72, 6.808, -13.151], [-6.283, 8.577, -12.765], [-1.284, 4.816, -12.918], [-0.799, 8.911, -12.248], [-4.875, 11.226, -11.652], [-2.21, 2.034, -10.427], [-3.619, 8.107, -10.297], [-6.319, 6.821, -10.054], [-6.239, 9.804, -9.615], [-1.779, 5.408, -9.904], [0.12, 6.001, -8.287], [-3.965, 6.056, -8.449], [-0.321, 2.048, -8.316], [-3.999, 10.008, -8.214], [0.007, 8.041, -7.069], [-0.026, 4.018, -6.983], [-0.052, 0.063, -6.996], [-3.954, 7.975, -6.935], [-1.95, 8.027, -5.69], [-6.024, 8.024, -5.728], [1.983, 3.994, -5.677], [-2.038, 4.032, -5.699], [-2.006, 6.018, -4.14], [-2.006, 10.03, -4.14], [2.006, 2.006, -4.14], [2.006, 6.018, -4.14], [0.0, 6.018, -2.588], [-4.012, 6.018, -2.588], [-4.012, 10.03, -2.588], [0.0, 2.006, -2.588], [0.0, 8.024, -1.294], [-4.012, 8.024, -1.294], [0.0, 0.0, -1.294], [0.0, 4.012, -1.294], [-2.006, 8.024, 0.0], [-6.018, 8.024, 0.0], [2.006, 4.012, 0.0], [-2.006, 4.012, 0.0], [-2.006, 6.018, 1.552], [-2.006, 10.03, 1.552], [2.006, 2.006, 1.552], [2.006, 6.018, 1.552], [0.0, 6.018, 3.104], [-4.012, 6.018, 3.104], [-4.012, 10.03, 3.104], [0.0, 2.006, 3.104], [0.0, 8.024, 4.398], [-4.012, 8.024, 4.398], [0.0, 0.0, 4.398], [0.0, 4.012, 4.398], [-1.999, 7.984, 5.728], [-6.008, 8.103, 5.689], [2.006, 3.963, 5.676], [-2.021, 4.016, 5.686], [1.959, 5.984, 7.174], [-6.03, 6.073, 7.165], [2.063, 2.043, 7.36], [-1.957, 5.954, 7.325], [-0.096, 1.898, 8.706], [-4.075, 5.962, 8.778], [-3.875, 10.263, 8.928], [0.07, 5.847, 8.877], [-3.66, 8.083, 9.618], [-0.029, 3.77, 10.089], [-0.073, 6.59, 11.456], [3.888, 4.491, 11.046], [-1.021, 9.88, 11.421], [-1.961, 4.456, 12.274], [1.704, 2.766, 11.459], [-2.778, 7.659, 11.745], [-0.042, 8.657, 13.63], [2.379, 6.08, 12.929], [-2.638, 11.278, 13.038], [-4.694, 9.309, 13.076], [0.641, 3.912, 13.771], [-2.115, 6.718, 14.408], [-1.572, 10.223, 15.438], [1.422, 7.194, 15.305], [3.948, 4.68, 14.798], [2.418, 2.255, 16.729], [-0.382, 5.026, 17.36], [-3.152, 7.768, 17.784], [3.164, 5.639, 17.957], [0.04, 8.588, 18.254], [-2.6, 11.152, 18.957], [1.793, 2.796, 20.458], [-1.7, 5.371, 20.821], [-3.956, 8.215, 21.38]]}, "structure_relaxed_in_r2scan": {"lattice_angstrom": [[4.012, 4.012, 0.0], [-8.024, 8.024, 0.0], [0.411, 1.991, 37.033]], "species": ["Gd", "P", "Gd", "Gd", "Gd", "P", "P", "P", "Gd", "Gd", "Gd", "In", "Gd", "Gd", "In", "In", "In", "P", "P", "P", "P", "Al", "Al", "Al", "Al", "P", "P", "P", "P", "In", "In", "In", "In", "P", "P", "P", "P", "Al", "Al", "Al", "Al", "P", "P", "P", "P", "In", "In", "In", "In", "P", "P", "P", "P", "Al", "Al", "Al", "Al", "P", "P", "P", "P", "In", "In", "In", "In", "P", "P", "P", "P", "Al", "Al", "Gd", "Gd", "Gd", "Al", "P", "P", "P", "P", "P", "Gd", "Gd", "Gd", "Gd", "Gd", "Gd", "Gd", "Gd", "Gd", "Gd", "Gd", "Gd", "Gd", "Gd", "Gd"], "cartesian_positions_angstrom": [[1.22, 4.799, -17.403], [3.328, 3.089, -16.496], [-1.059, 7.23, -15.253], [-3.661, 9.706, -14.332], [2.081, 4.713, -14.298], [0.094, 2.707, -14.44], [-3.243, 7.213, -13.08], [0.649, 6.666, -12.947], [-6.481, 8.796, -12.767], [-1.432, 4.712, -12.963], [-0.859, 8.796, -12.146], [-5.004, 11.352, -11.734], [-2.165, 2.071, -10.346], [-3.693, 8.09, -10.394], [-6.379, 6.83, -10.047], [-6.274, 9.844, -9.66], [-1.789, 5.569, -9.959], [0.086, 5.973, -8.265], [-4.004, 6.073, -8.445], [-0.279, 2.047, -8.248], [-4.055, 10.032, -8.243], [-0.0, 8.049, -7.079], [-0.029, 4.023, -6.944], [-0.05, 0.048, -6.974], [-3.959, 7.984, -6.954], [-1.962, 8.03, -5.694], [-6.02, 8.024, -5.726], [1.983, 3.999, -5.661], [-2.051, 4.029, -5.691], [-2.006, 6.018, -4.14], [-2.006, 10.03, -4.14], [2.006, 2.006, -4.14], [2.006, 6.018, -4.14], [0.0, 6.018, -2.588], [-4.012, 6.018, -2.588], [-4.012, 10.03, -2.588], [0.0, 2.006, -2.588], [0.0, 8.024, -1.294], [-4.012, 8.024, -1.294], [0.0, 0.0, -1.294], [0.0, 4.012, -1.294], [-2.006, 8.024, 0.0], [-6.018, 8.024, 0.0], [2.006, 4.012, 0.0], [-2.006, 4.012, 0.0], [-2.006, 6.018, 1.552], [-2.006, 10.03, 1.552], [2.006, 2.006, 1.552], [2.006, 6.018, 1.552], [0.0, 6.018, 3.104], [-4.012, 6.018, 3.104], [-4.012, 10.03, 3.104], [0.0, 2.006, 3.104], [0.0, 8.024, 4.398], [-4.012, 8.024, 4.398], [0.0, 0.0, 4.398], [0.0, 4.012, 4.398], [-2.001, 7.991, 5.722], [-6.007, 8.095, 5.696], [2.008, 3.956, 5.676], [-2.022, 4.023, 5.679], [1.96, 5.986, 7.153], [-6.028, 6.063, 7.178], [2.091, 2.035, 7.361], [-1.971, 5.97, 7.312], [-0.082, 1.924, 8.671], [-4.063, 5.969, 8.771], [-3.871, 10.256, 8.944], [0.069, 5.894, 8.859], [-3.754, 8.082, 9.662], [0.003, 3.791, 10.042], [-0.16, 6.57, 11.463], [3.785, 4.519, 11.027], [-1.099, 9.812, 11.394], [-1.948, 4.385, 12.374], [1.641, 2.741, 11.443], [-2.839, 7.6, 11.759], [-0.083, 8.643, 13.646], [2.276, 6.066, 13.019], [-2.719, 11.229, 12.997], [-4.764, 9.249, 13.028], [0.665, 3.867, 13.9], [-2.171, 6.741, 14.439], [-1.63, 10.233, 15.513], [1.369, 7.256, 15.451], [3.933, 4.637, 14.772], [2.706, 1.867, 16.72], [-0.313, 4.915, 17.441], [-3.036, 7.572, 17.889], [3.333, 5.28, 17.783], [-0.236, 8.762, 18.285], [-2.596, 11.093, 19.046], [1.596, 3.171, 20.441], [-1.394, 5.876, 20.683], [-3.973, 8.458, 21.458]]}}], "notes_on_the_results": {"notes": ["in cells 1 and 2 the two interfaces together are rich in the semiconductor's anions, as the search could choose among a face's endings and add atoms; a real contact with fewer to draw on could have another barrier", "in all of its cells the two crystals have mixed, so the interface isn't abrupt: the barrier there is that of the mixed layer found, and not of the contact's own crystal and face, and the interface energy includes the heat of that reaction, as far as this thin cell and short search let it go", "the search could add or remove atoms at the chemical potentials given, as if from a reservoir, and the interface energy includes what that gained; had the two crystals been their only source, with pure elements left over or the alloy's proportions shifted, the same cells would give −2.59 J/m², or less if those elements reacted in turn", "in cells 1 and 2 the thin contact has sheared, changed its structure or lost its order, as most atoms in its middle have left its crystal's sites, and the interface energy includes what that gained", "along (001) this ordered alloy is a stack of pure planes, and the search tried only three of each face's four endings, so which parent compound's layer meets the contact, and a surplus of up to a plane, may come from that limit or from only a slight preference"]}, "run_times": ["structure search with the learned potential PET-MAD, 2 runs (95 to 140 atoms): 695 to 906 s each on 16 vCPUs (AMD EPYC).", "r²SCAN relaxation in our DFT code, 2 runs (95 to 140 atoms): 271 to 812 s each on 16 vCPUs (AMD EPYC).", "r²SCAN single point in our DFT code, 2 runs (95 to 140 atoms): 157 to 805 s each on 16 vCPUs (AMD EPYC)."]}